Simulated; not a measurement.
{"formula": "K3La2AcTe6", "space_group": "C2/m", "property": "Bader charges", "method": {"name": "r²SCAN+rVV10, with Bader's analysis of the density", "program": "our DFT code", "known_error": "In our tests on over 100 crystals, our DFT code's and VASP's mean charges of an element differed by 0.01 e in the median, and by about 0.3 e at most, in perchlorates, where our DFT code's match a calculation with all the electrons."}, "notes": ["A Bader charge is not an oxidation state: in a salt it's usually smaller, and in an alloy it also counts how the atoms share the space.", "Our own script averages the atoms' charges, and gives any maximum of the density on a bond between two like atoms of a non-metal or metalloid to those atoms.", "The values leave out spin–orbit coupling.", "The remaining notes are on the crystal's structure and ground state.", "The gap in r²SCAN+rVV10 is typically 20 to 30% too narrow, by our tests.", "With spin–orbit coupling a gap in r²SCAN+rVV10 is usually too narrow, so it needn't be nearer the real one than the gap without."], "values": {"mean_charges_e": {"K": 0.8, "La": 1.77, "Ac": 1.91, "Te": -1.31}, "mean_basin_volumes_Å3": {"K": 22.7, "La": 24.0, "Ac": 27.5, "Te": 54.4}}, "structure": {"cell": {"a": 8.194, "b": 14.192, "c": 8.533, "beta": 108.68}, "sites": [["K", "2a", 0, 0, 0], ["K", "4g", 0, 0.3351, 0], ["La", "4h", 0, 0.1669, 0.5], ["Ac", "2d", 0, 0.5, 0.5], ["Te", "4i", 0.2337, 0, 0.7227], ["Te", "8j", 0.2447, 0.3298, 0.7231]], "relaxed_in": "r²SCAN+rVV10", "starting_structure": "a calculated one from the Alexandria database"}, "ground_state": {"method": "r²SCAN+rVV10", "program": "our DFT code", "energy_above_hull_meV_per_atom": 2, "magnetic_order": "none"}, "run_times": {"this_property": ["Our DFT code, r²SCAN+rVV10 single point with Bader charges (12 atoms, 100 k-points): 18 s on 16 vCPUs (AMD EPYC)."]}}